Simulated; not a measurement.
{"formula": "Bi3SbTe6", "space_group": "R-3m", "property": "a dopant's or impurity's charge states, levels and formation energy", "of": {"defect": "interstitial W"}, "series": ["Guests between the atoms in Bi3SbTe6 (R-3m)", "W between the atoms in different crystals"], "results": {"r²SCAN+rVV10": {"method": {"name": "r²SCAN+rVV10 supercell at one k-point, searched from several starting structures in PBEsol, corrected for its size, and set against HSE06's band edges, with the energies of the states that are stable or nearly so from a larger supercell of 120 atoms at four k-points", "program": "VASP 6.6.1 for the supercells and the alignment of the band edges, and our DFT code for the host's permittivities, gap in HSE06 and competing phases, with our own scripts for the search, the relaxations and the size correction", "known_error": "As it's run here, against 10 measured levels of interstitials (all in Si or Ge), this method was 0.08 eV off on average, or 7% of the gap (18% at worst), where guessing mid-gap is 27% off. Any that it didn't find in the gap (2) count as at its edge. That passed our mark. As it's run here, against 33 measured levels of 4d and 5d metals on a site (21 in Si or Ge), this method was 0.18 eV off on average, or 14% of the gap (35% at worst), and mostly too high, where guessing mid-gap is 26% off. Any that it didn't find in the gap (5) count as at its edge. That passed our mark. For impurities of all sorts it missed our pass mark in Ge, since it lacked over a fifth of the levels and it often mistook the change from one guest to another: 29 levels were 24% of the gap off on average, and mostly too high. The tests of the method as it's run here weren't blind: the calculation, and our rules for which values count, were refined after results on those cases had been seen, though nothing was fitted to them. Formation energies were checked only for 8 interstitial 3d metals in Si, and were 0.43 eV (16%) from measured ones on average, and mostly too low.", "formation_energies": "They are VASP's, all lowered by 0.06 eV, which is our DFT code's difference from it on single points at a charge of +2, each with its own elements. That is because VASP's PAW files here are lighter."}, "values": {"host_band_gap_in_HSE06_eV": 0.7, "stable_charges": [3, 2, 1, 0], "transition_levels": [{"charges": "+3/+2", "above_valence_band_eV": 0.34, "below_conduction_band_eV": 0.36}, {"charges": "+2/+1", "above_valence_band_eV": 0.55, "below_conduction_band_eV": 0.15}, {"charges": "+1/0", "above_valence_band_eV": 0.62, "below_conduction_band_eV": 0.08}], "formation_energy_with_fermi_level_at_valence_band_top_eV": {"+4": 1.96, "+3": 1.87, "+2": 2.21, "+1": 2.76, "0": 3.38, "-1": 4.26, "-2": 5.16}, "formation_energy_with_fermi_level_in_mid_gap_eV": 2.9, "growth_for_these_energies": {"favours_the_defect": "most", "chemical_potentials_from_elements_at_0_K_eV": {"W": 0.0}, "in_equilibrium_with": ["elemental W"]}, "unpaired_electrons": {"+3": 3, "+2": 2, "+1": null, "0": null}, "capture_of_a_carrier": {"check_of_the_relaxation_energy": {"method": "r²SCAN+rVV10 in VASP, on its own structures, corrected for each cell's size", "in_the_first_supercell_at_one_k_point_eV": 0.37, "in_120_atoms_with_four_k_points_eV": 0.37}, "charge_before": 3, "captures": "electron", "zero_phonon_line_eV": 0.36, "relaxation_energy_eV": 0.37, "mean_phonon_energy_meV": 5, "huang_rhys_factor": 81.0, "classical_barrier_to_nonradiative_capture_eV": 0.0, "emission_peak_if_radiative_eV": null, "emission_width_at_300_K_eV": null}}, "bader_charges": {"method": "Bader's partition of r²SCAN+rVV10's density in our DFT code, on VASP's structures and spins, in units of e. They are usually much smaller than formal charges.", "by_the_cell's_charge": {"+3": {"guest": 0.88, "nearest_neighbours": [{"element": "Sb", "count": 2, "mean_charge": 0.61, "in_the_perfect_crystal": 0.58}, {"element": "Te", "count": 6, "mean_charge": -0.43, "in_the_perfect_crystal": -0.39}]}, "+2": {"guest": 0.77, "nearest_neighbours": [{"element": "Sb", "count": 1, "mean_charge": 0.42, "in_the_perfect_crystal": 0.58}, {"element": "Te", "count": 6, "mean_charge": -0.43, "in_the_perfect_crystal": -0.39}]}, "+1": {"guest": 0.68, "nearest_neighbours": [{"element": "Sb", "count": 1, "mean_charge": 0.39, "in_the_perfect_crystal": 0.58}, {"element": "Te", "count": 6, "mean_charge": -0.43, "in_the_perfect_crystal": -0.39}]}, "0": {"guest": 0.6, "nearest_neighbours": [{"element": "Sb", "count": 1, "mean_charge": 0.37, "in_the_perfect_crystal": 0.58}, {"element": "Te", "count": 6, "mean_charge": -0.43, "in_the_perfect_crystal": -0.39}]}}}, "second_code": {"method": "Our DFT code repeated the stable states in r²SCAN+rVV10 as single points on VASP's structures and spins, with its own PAW files and its own energies of the elements. It then searched each for a lower electronic state, with the spin free and the atoms held. The structures, the band edges, any change in a larger supercell and any hydrogen-like estimate are taken from the first calculation, so those aren't checked.", "levels_above_valence_band": {"(+3/+2)": {"VASP_eV": 0.34, "dft_eV": 0.35, "difference_as_percent_of_the_gap": 2.3}, "(+2/+1)": {"VASP_eV": 0.55, "dft_eV": 0.57, "difference_as_percent_of_the_gap": 2.9}, "(+1/0)": {"VASP_eV": 0.62, "dft_eV": 0.64, "difference_as_percent_of_the_gap": 3.1}}, "formation_energy_from_the_elements_in_mid_gap": {"VASP_eV": 2.96, "dft_eV": 2.9, "difference_as_percent": -2.1}, "search_by_charge": {"+3": "It found no state more than 0.05 eV lower.", "+2": "It found no state more than 0.05 eV lower.", "+1": "It found no state more than 0.05 eV lower.", "0": "It found no state more than 0.05 eV lower."}}, "g0w0": {"method": "Our DFT code ran G₀W₀ from r²SCAN, without spin–orbit coupling, on the host's own cell, with a k-mesh of 2×2×2, and on the defect's closed shells, with the supercell's 60 sites and one k-point. A closed shell's quasiparticle gives the level with the atoms held, and our own code corrects that for the cell's size, taking its charge as a point. VASP's energy of the relaxation that follows is added where an electron leaves, and subtracted where one arrives. A level that takes several electrons at once is the mean of its steps. These levels weren't converged in the cell's size or checked against measurements, and a d or f level can depend strongly on the functional from which G₀W₀ starts.", "host's_gap_eV": 0.68, "levels": {"(+1/0)": {"r²SCAN+rVV10's_level_as_percent_of_HSE06's_gap": 89, "G₀W₀'s_level_above_its_valence_band_eV": 0.56, "as_percent_of_its_gap": 83, "steps": [{"from_charge": 0, "to_charge": 1, "G₀W₀'s_level_with_the_atoms_held_eV": 0.51, "r²SCAN+rVV10's_relaxation_energy_eV": 0.1, "change_in_a_larger_supercell_eV": -0.05}]}}}}, "HSE06": {"method": {"name": "HSE06 supercell at one k-point, with the atoms relaxed from where r²SCAN+rVV10 left them after a search in PBEsol, and corrected for its size, with r²SCAN+rVV10's changes of energy in a larger supercell of 120 atoms at four k-points", "program": "Our DFT code, after the semilocal runs in VASP 6.6.1, with our own scripts for the search, the relaxations and the size correction", "known_error": "As it's run here, against 9 measured levels of interstitials (all in Si or Ge), this method was 0.13 eV off on average, or 12% of the gap (28% at worst), where guessing mid-gap is 26% off. Any that it didn't find in the gap (2) count as at its edge. That missed our pass mark, since it lacked over a fifth of the levels. It gave no value for 1 more. As it's run here, against 33 measured levels of 4d and 5d metals on a site (21 in Si or Ge), this method was 0.12 eV off on average, or 10% of the gap (32% at worst), and mostly too high, where guessing mid-gap is 26% off. Any that it didn't find in the gap (6) count as at its edge. That passed our mark. For impurities of all sorts it missed our pass mark in Ge, since it lacked over a fifth of the levels and it often mistook the change from one guest to another: 30 levels were 24% of the gap off on average, and mostly too high. The tests of the method as it's run here weren't blind: the calculation, and our rules for which values count, were refined after results on those cases had been seen, though nothing was fitted to them."}, "values": {"host_band_gap_eV": 0.72, "stable_charges": [3, 2, 1, 0], "transition_levels": [{"charges": "+3/+2", "above_valence_band_eV": 0.46, "below_conduction_band_eV": 0.26}, {"charges": "+2/+1", "above_valence_band_eV": 0.64, "below_conduction_band_eV": 0.08}, {"charges": "+1/0", "above_valence_band_eV": 0.71, "below_conduction_band_eV": 0.01}], "capture_of_a_carrier": {"check_of_the_relaxation_energy": {"method": "r²SCAN+rVV10 in VASP, on its own structures, corrected for each cell's size", "in_the_first_supercell_at_one_k_point_eV": 0.37, "in_120_atoms_with_four_k_points_eV": 0.35}, "charge_before": 2, "captures": "hole", "zero_phonon_line_eV": 0.46, "relaxation_energy_eV": 0.53, "mean_phonon_energy_meV": 10, "huang_rhys_factor": 50.3, "classical_barrier_to_nonradiative_capture_eV": 0.0, "emission_peak_if_radiative_eV": null, "emission_width_at_300_K_eV": null}}}, "DD-RSH-CAM": {"method": {"name": "DD-RSH-CAM supercell at one k-point, with the atoms relaxed from where r²SCAN+rVV10 left them after a search in PBEsol, and corrected for its size, with r²SCAN+rVV10's changes of energy in a larger supercell of 120 atoms at four k-points", "program": "Our DFT code, after the semilocal runs in VASP 6.6.1, with our own scripts for the search, the relaxations and the size correction", "known_error": "As it's run here, against 9 measured levels of interstitials (all in Si or Ge), this method was 0.23 eV off on average, or 20% of the gap (54% at worst), and mostly too high, where guessing mid-gap is 26% off. Any that it didn't find in the gap (2) count as at its edge. That missed our pass mark, since it lacked over a fifth of the levels. It gave no value for 1 more. As it's run here, against 31 measured levels of 4d and 5d metals on a site (21 in Si or Ge), this method was 0.17 eV off on average, or 13% of the gap (32% at worst), and mostly too high, where guessing mid-gap is 25% off. Any that it didn't find in the gap (6) count as at its edge. That passed our mark. It gave no value for 2 more. For impurities of all sorts it missed our pass mark in Ge, since it lacked over a fifth of the levels and it often mistook the change from one guest to another: 30 levels were 23% of the gap off on average, and mostly too high. The tests of the method as it's run here weren't blind: the calculation, and our rules for which values count, were refined after results on those cases had been seen, though nothing was fitted to them."}, "values": {"host_band_gap_eV": 0.56, "stable_charges": [3, 2, 1, 0], "transition_levels": [{"charges": "+3/+2", "above_valence_band_eV": 0.35, "below_conduction_band_eV": 0.22}, {"charges": "+2/+1", "above_valence_band_eV": 0.49, "below_conduction_band_eV": 0.07}, {"charges": "+1/0", "above_valence_band_eV": 0.55, "below_conduction_band_eV": 0.01}], "capture_of_a_carrier": {"check_of_the_relaxation_energy": {"method": "r²SCAN+rVV10 in VASP, on its own structures, corrected for each cell's size", "in_the_first_supercell_at_one_k_point_eV": 0.37, "in_120_atoms_with_four_k_points_eV": 0.35}, "charge_before": 2, "captures": "hole", "zero_phonon_line_eV": 0.35, "relaxation_energy_eV": 0.49, "mean_phonon_energy_meV": 10, "huang_rhys_factor": 47.9, "classical_barrier_to_nonradiative_capture_eV": 0.01, "emission_peak_if_radiative_eV": null, "emission_width_at_300_K_eV": null}}}}, "formation_energy_from_the_elements_in_mid_gap": {"about": "The guest comes from its element at 0 K, and any atom that it replaces returns to its own, so no compound limits their chemical potentials. The Fermi level is in the middle of HSE06's gap, and each method has its own lowest charge there. The elements have r²SCAN's structures and magnetic orders in each method, but for weak moments and moves worth under 0.05 eV, and any change that r²SCAN found in a larger supercell is added in each. Unless it's noted otherwise, the r²SCAN and rev-vdW-DF2 values are VASP's, shifted by our DFT code's difference from it on single points in r²SCAN. The HSE06 value comes from the same code and supercells as its levels, with no dispersion forces. The rev-vdW-DF2 value comes from single points in VASP on r²SCAN's structures and spins, at each charge within 0.5 eV of the lowest in r²SCAN. HSE06's and rev-vdW-DF2's formation energies haven't been checked against measurements. The charge in mid-gap is +2 in r²SCAN+rVV10, +3 in HSE06, +2 in rev-vdW-DF2. HSE06's value rests on elemental W, and a hybrid is poorly suited to a metal with partly filled d bands.", "r²SCAN+rVV10": {"program": "VASP, shifted towards our DFT code", "charge": 2, "energy_eV": 2.9}, "HSE06": {"program": "our DFT code", "charge": 3, "energy_eV": 2.65, "by_charge_with_fermi_level_at_valence_band_top_eV": {"+3": 1.57, "+2": 2.02, "+1": 2.66, "0": 3.37}}, "rev-vdW-DF2": {"program": "VASP, shifted towards our DFT code", "charge": 2, "energy_eV": 3.02}, "agreement": {"on_the_sign": "they agree", "spread_eV": 0.37, "spread_as_percent_of_the_mean_size": 13}}, "explaining_quantities": {"about": "These are for the first supercell, and the charges that came out stable, except those whose energy is only an estimate. Each functional relaxes from the last one's structure, and stops once it's predicted to gain under 8 meV more (16 in r²SCAN, after its first step), so distances may be a few hundredths of an Å off its own minimum, or still the last one's. One k-point can split bonds that should be equal, by as much as 6% for a soft centre in a narrow gap, and so a splitting of that size doesn't show a real distortion. A guest's move off its site may be false too. Orbitals are Kohn–Sham ones at the supercell's one k-point, which misses the band edges, and count from that functional's own valence-band top with no correction for the cell's charge, so they aren't transition levels. The nearest atoms needn't all be bonded.", "host_band_edges_on_r²SCAN+rVV10's_structure_with_the_mean_potentials_aligned": {"r²SCAN+rVV10": {"valence_band_top_eV": 0.0, "conduction_band_bottom_eV": 0.53}, "HSE06": {"valence_band_top_eV": -0.16, "conduction_band_bottom_eV": 0.54}}, "host_static_permittivity_in_r²SCAN_principal_values": [25.4, 127.7, 127.7], "r²SCAN+rVV10": {"moments_and_shares": "within VASP's atomic spheres", "by_charge": {"+3": {"nearest_atoms_Å": {"Te": [2.81, 2.82, 2.82, 2.82, 2.83, 2.83], "Sb": [3.33, 3.42]}, "largest_move_of_a_host_atom_Å": 0.21, "the_cell's_moment_μB": 3, "moment_on_the_guest_μB": 2.23, "highest_filled_orbital": {"eV": -0.3, "percent_on_the_guest": 33}, "lowest_empty_orbital": {"eV": 0.57, "percent_on_the_guest": 23}}, "+2": {"nearest_atoms_Å": {"Sb": [2.74], "Te": [2.83, 2.82, 2.83, 2.88, 2.88, 2.89]}, "largest_move_of_a_host_atom_Å": 0.27, "the_cell's_moment_μB": 2, "moment_on_the_guest_μB": 1.53, "highest_filled_orbital": {"eV": -0.13, "percent_on_the_guest": 33}, "lowest_empty_orbital": {"eV": 0.55, "percent_on_the_guest": 33}}, "+1": {"is_settled": false, "nearest_atoms_Å": {"Sb": [2.7], "Te": [2.81, 2.83, 2.83, 2.87, 2.87, 2.87]}, "largest_move_of_a_host_atom_Å": 0.26, "the_cell's_moment_μB": 1, "moment_on_the_guest_μB": 0.9, "highest_filled_orbital": {"eV": 0.31, "percent_on_the_guest": 45}, "lowest_empty_orbital": {"eV": 0.65, "percent_on_the_guest": 33}}, "0": {"is_settled": false, "nearest_atoms_Å": {"Sb": [2.68], "Te": [2.81, 2.81, 2.81, 2.84, 2.84, 2.84]}, "largest_move_of_a_host_atom_Å": 0.24, "the_cell's_moment_μB": 0, "highest_filled_orbital": {"eV": 0.31, "percent_on_the_guest": 48}, "lowest_empty_orbital": {"eV": 0.79, "percent_on_the_guest": 22}}}}, "HSE06": {"moments_and_shares": "Hirshfeld's and Voronoi's, in our DFT code", "by_charge": {"+3": {"nearest_atoms_Å": {"Te": [2.81, 2.81, 2.81, 2.81, 2.82, 2.82], "Sb": [3.36, 3.42]}, "largest_move_of_a_host_atom_Å": 0.21, "the_cell's_moment_μB": 3, "moment_on_the_guest_μB": 2.19, "highest_filled_orbital": {"eV": -0.28, "percent_on_the_guest": 13}, "lowest_empty_orbital": {"eV": 0.88, "percent_on_the_guest": 14}}, "+2": {"nearest_atoms_Å": {"Sb": [2.72], "Te": [2.82, 2.82, 2.83, 2.86, 2.86, 2.87]}, "largest_move_of_a_host_atom_Å": 0.27, "the_cell's_moment_μB": 2, "moment_on_the_guest_μB": 1.52, "highest_filled_orbital": {"eV": -0.12, "percent_on_the_guest": 19}, "lowest_empty_orbital": {"eV": 0.9, "percent_on_the_guest": 19}}, "+1": {"nearest_atoms_Å": {"Sb": [2.67], "Te": [2.81, 2.83, 2.83, 2.86, 2.86, 2.86]}, "largest_move_of_a_host_atom_Å": 0.31, "the_cell's_moment_μB": 1, "moment_on_the_guest_μB": 0.91, "highest_filled_orbital": {"eV": 0.39, "percent_on_the_guest": 34}, "lowest_empty_orbital": {"eV": 1.0, "percent_on_the_guest": 16}}, "0": {"nearest_atoms_Å": {"Sb": [2.63], "Te": [2.82, 2.82, 2.82, 2.84, 2.84, 2.84]}, "largest_move_of_a_host_atom_Å": 0.3, "the_cell's_moment_μB": 0, "highest_filled_orbital": {"eV": 0.37, "percent_on_the_guest": 34}, "lowest_empty_orbital": {"eV": 1.14, "percent_on_the_guest": 12}}}}, "DD-RSH-CAM": {"moments_and_shares": "Hirshfeld's and Voronoi's, in our DFT code", "by_charge": {"+3": {"nearest_atoms_Å": {"Te": [2.81, 2.81, 2.82, 2.82, 2.83, 2.83], "Sb": [3.35, 3.42]}, "largest_move_of_a_host_atom_Å": 0.22, "the_cell's_moment_μB": 3, "moment_on_the_guest_μB": 2.23, "highest_filled_orbital": {"eV": -0.37, "percent_on_the_guest": 9}, "lowest_empty_orbital": {"eV": 0.69, "percent_on_the_guest": 14}}, "+2": {"nearest_atoms_Å": {"Sb": [2.74], "Te": [2.82, 2.82, 2.83, 2.87, 2.87, 2.88]}, "largest_move_of_a_host_atom_Å": 0.25, "the_cell's_moment_μB": 2, "moment_on_the_guest_μB": 1.56, "highest_filled_orbital": {"eV": -0.15, "percent_on_the_guest": 20}, "lowest_empty_orbital": {"eV": 0.71, "percent_on_the_guest": 19}}, "+1": {"nearest_atoms_Å": {"Sb": [2.7], "Te": [2.8, 2.83, 2.83, 2.85, 2.85, 2.86]}, "largest_move_of_a_host_atom_Å": 0.28, "the_cell's_moment_μB": 1, "moment_on_the_guest_μB": 1.01, "highest_filled_orbital": {"eV": 0.33, "percent_on_the_guest": 30}, "lowest_empty_orbital": {"eV": 0.78, "percent_on_the_guest": 15}}, "0": {"nearest_atoms_Å": {"Sb": [2.67], "Te": [2.81, 2.81, 2.81, 2.83, 2.83, 2.83]}, "largest_move_of_a_host_atom_Å": 0.26, "the_cell's_moment_μB": 0, "highest_filled_orbital": {"eV": 0.26, "percent_on_the_guest": 33}, "lowest_empty_orbital": {"eV": 0.92, "percent_on_the_guest": 12}}}}}, "structure": {"host": {"relaxed_in": "r²SCAN+rVV10", "relaxed_by": "our DFT code", "cell": {"a": 8.738, "c": 31.27}, "sites": [["Bi", "18h", 0.1658, 0.8342, 0.7317], ["Sb", "6c", 0, 0, 0.3973], ["Te", "3a", 0, 0, 0], ["Te", "6c", 0, 0, 0.2124], ["Te", "9e", 0.5, 0, 0], ["Te", "18h", 0.162, 0.838, 0.5479]], "starting_structure": "an ordered model of a disordered alloy, made by putting other elements into a structure from the Materials Project or the Crystallography Open Database and relaxing it with the learned potential PET-OMat"}, "defect_in_r²SCAN+rVV10": {"supercell_vectors_Å": [[-4.369, -2.523, -10.423], [8.738, 5.045, -10.423], [0.0, -15.135, 0.0]], "the_16_nearest_atoms_from_the_guest_by_charge_Å": {"+3": [["Te", -0.01, -2.41, -1.46], ["Te", -2.09, 1.19, -1.46], ["Te", 2.07, -1.17, 1.52], ["Te", 0.02, 2.38, 1.52], ["Te", 2.09, 1.21, -1.48], ["Te", -2.07, -1.19, 1.53], ["Sb", -0.02, -0.01, -3.33], ["Sb", 0.02, 0.01, 3.42], ["Te", 4.4, -2.53, -1.4], ["Te", 0.0, 5.08, -1.39], ["Te", -4.41, -2.55, -1.33], ["Te", -4.4, 2.53, 1.44], ["Te", 0.0, -5.08, 1.44], ["Te", 4.42, 2.55, 1.38], ["Bi", 2.26, -3.76, -3.18], ["Bi", -2.13, 3.84, -3.18]], "+2": [["Sb", -0.06, -0.03, -2.74], ["Te", -2.25, 1.31, -1.1], ["Te", 0.01, -2.6, -1.1], ["Te", 2.25, 1.3, -1.12], ["Te", 0.03, 2.32, 1.71], ["Te", 2.02, -1.14, 1.71], ["Te", -2.06, -1.19, 1.64], ["Sb", 0.07, 0.04, 3.68], ["Te", 0.01, 5.06, -1.19], ["Te", -4.39, -2.54, -1.13], ["Te", 4.39, -2.52, -1.19], ["Bi", -2.13, 3.83, -2.99], ["Bi", 2.26, -3.76, -2.99], ["Bi", 2.18, 3.86, -2.95], ["Bi", -2.28, -3.81, -2.94], ["Bi", -4.44, -0.08, -2.94]], "+1, not settled": [["Sb", -0.04, -0.02, -2.7], ["Te", 2.23, 1.29, -1.12], ["Te", 0.02, -2.62, -1.07], ["Te", -2.26, 1.33, -1.07], ["Te", 2.01, -1.14, 1.7], ["Te", 0.02, 2.31, 1.7], ["Te", -2.04, -1.18, 1.64], ["Sb", 0.09, 0.05, 3.67], ["Te", -4.38, -2.53, -1.12], ["Te", 4.38, -2.52, -1.19], ["Te", 0.01, 5.05, -1.19], ["Bi", -2.14, 3.8, -2.98], ["Bi", 2.22, -3.75, -2.98], ["Bi", 2.18, 3.84, -2.93], ["Bi", 4.41, -0.03, -2.93], ["Bi", -2.26, -3.8, -2.93]], "0, not settled": [["Sb", -0.03, -0.02, -2.68], ["Te", -2.23, 1.34, -1.07], ["Te", 0.04, -2.6, -1.07], ["Te", 2.28, 1.31, -1.01], ["Te", 2.0, -1.07, 1.71], ["Te", 0.08, 2.27, 1.71], ["Te", -2.0, -1.16, 1.65], ["Sb", 0.1, 0.06, 3.69], ["Te", -4.34, -2.51, -1.09], ["Te", 4.4, -2.49, -1.13], ["Te", 0.04, 5.06, -1.13], ["Bi", 2.21, 3.8, -2.88], ["Bi", -4.39, -0.03, -2.89], ["Bi", 4.4, 0.01, -2.88], ["Bi", -2.22, -3.79, -2.89], ["Bi", -2.12, 3.85, -2.92]]}}}, "notes": {"on all the methods": ["Charges from +6 to −4 were calculated, in a supercell of 60 atoms whose images lie 11.6 Å apart. There, at one mean-value k-point, away from Γ, VASP relaxed 383 defect structures with PBEsol, and then, with r²SCAN+rVV10, the best at each charge that the defect held. A relaxation stops, often at its first step in the second functional, once it is predicted to gain under 4 meV more in the first or 8 meV in the second (16 after its first step), and that gain is counted. One that runs out of steps may have up to 50 meV left. The size correction (after Kumagai and Oba) uses a static permittivity of 25 to 128 by axis. Of the structures in PBEsol, 264 began from random places, at charges of +6, +5, +4, +3, +2, +1, 0, −1, −2, −3 and −4, and nine of these came to no usable end. An earlier best structure at each such charge was also relaxed further in PBEsol, towards a tolerance of 0.2 meV. Where PBEsol left other forms near the best there, the lowest few were relaxed in r²SCAN+rVV10 too. Last, 19 in PBEsol began from the best structure of a nearby charge. That stage, with its finds carried to nearby charges, lowered the first supercell's own state by 0.09 eV at −3 and 0.13 eV at −4. Since the first supercell's size can decide between close structures, three more of them, at charges of +3 and 0, were relaxed in r²SCAN+rVV10 in a larger one too. No clearly lower state came of that.", "Only its likeliest places and some random ones were calculated, so a lower one may have been missed.", "A guest that takes a host atom's site, and leaves that atom between the others, can count as this defect too, but the search often misses such forms. The values aren't compared with those of the two as separate defects, which may cost less.", "Only the nearest neighbours are listed, so longer bonds may be left out.", "Every value leaves out spin–orbit coupling, which in r²SCAN+rVV10 narrows the host's gap by 0.46 eV (84%). It is strong in the 5d shell of W, so any level or spin that involves that shell is less sure.", "The host was relaxed with its symmetry kept. On a coarser k-mesh that both codes took, VASP's gap with the supercell's PAW files differs from our DFT code's in HSE06 by −0.063 eV (−9.0%), and in DD-RSH-CAM by −0.051 eV (−9.0%). The conduction-band bottom is set by our DFT code's gap, so depths below it from VASP's cells would change by as much against VASP's own.", "DD-RSH-CAM's share of exact exchange comes from the electronic permittivity in r²SCAN, and wasn't made self-consistent. Fitted to the screening in the random-phase approximation on r²SCAN's bands, its inverse range is 1.16 Å⁻¹.", "Spin–orbit coupling closes the host's gap in r²SCAN, or nearly does, and may invert its bands, so that gap's change may understate how far the edges move.", "The search can still miss a lower structure. In 91 settled defects of a random sample, twelve further random starting structures at each charge that they held lowered the least energy at some Fermi level by over 0.1 eV in 11, in r²SCAN's first supercell. The median of those falls was 0.4 eV (17% of the gap), and the largest 1.9 eV. Counting unstable charges too, 27 of 424 states fell by over 0.1 eV. This record's search had one more round than was tested there, and how often that still misses a structure wasn't measured.", "At a charge of −3 and −4, the search's last stage replaced its earlier state, for a gain of under 0.5 eV. That earlier state could still be the lower in a larger supercell or a hybrid.", "To scale any error here, 0.1 eV is 14% of this crystal's gap in HSE06. The tests and other runs of ours that the methods' notes cite mostly used earlier builds of the programs."], "on r²SCAN+rVV10": ["Aligned by the mean electrostatic potential, HSE06's valence-band top lies 0.16 eV below r²SCAN+rVV10's, and its conduction-band bottom level with r²SCAN+rVV10's, whose gap is 0.53 eV with the supercell's settings. Unless it is said below, a deep level stays put while those edges move, so its depth changes by that edge's shift.", "With r²SCAN+rVV10, VASP also relaxed the states that are stable or nearly so in a larger supercell, of 120 atoms whose images lie 16.9 Å apart, and corrected them likewise. That changed their energies by +0.01 eV at +4, 0.00 eV at +3, +0.03 eV at +2, +0.01 eV at +1, −0.03 eV at 0 and −0.05 eV at −1. In that cell they and the perfect crystal were last relaxed with four k-points in place of one, which by itself changed their energies by up to 0.12 eV, except that a state with a trapped or a widely spread carrier kept one, and takes that change from a state without it. The results include those changes, while the structures and the relaxation that follows a capture are the first cell's. Any other charge takes the change of the nearest one that was repeated. Counting from the valence-band top, the first cell alone gave (+3/+2) at 0.31 eV; (+2/+1) at 0.57 eV; (+1/0) at 0.67 eV.", "No negative state was found to be stable in the gap (though the crossing (0/−1) lies only 0.18 eV inside the conduction band).", "At a charge of +3, with three unpaired electrons and 87% of the atoms' spin on one W, it has 6 Te at 2.82 Å and 2 Sb at 3.33 to 3.42 Å. At a charge of +2, with two unpaired electrons and 81% of the atoms' spin on one W, it has 1 Sb at 2.74 Å and 6 Te at 2.82 to 2.89 Å. At a charge of +1, with one unpaired electron and 79% of the atoms' spin on one W, it has 1 Sb at 2.70 Å and 6 Te at 2.81 to 2.87 Å. At a charge of 0, it has 1 Sb at 2.68 Å and 6 Te at 2.81 to 2.84 Å.", "At a charge of −4 it or the atoms near it can rearrange, but the best such structure that was found misses being stable by 0.33 eV where it comes nearest: it has 4 Te at 2.65 to 2.73 Å, 1 Sb at 2.86 Å and 2 Bi at 2.94 Å, and one Bi atom has moved 1.0 Å towards it.", "At a charge of +3 the defect can capture an electron from the conduction-band bottom, which frees 0.36 eV. The atoms then move, by 7.8 amu^½ Å in mass-weighted distance, and give 0.37 eV to phonons, which is more than that, so it gives off no light. By the forces that set off that motion, the phonons' mean energy is 5 meV, and so the Huang–Rhys factor is 81. The two states' parabolas cross 0.00 eV up, which is the classical barrier to capture without light. Any error in HSE06's gap passes into these energies. Stiff modes rule the phonons' mean energy, so the Huang–Rhys factor is a lower bound. This isn't the light of a transition within W's own d or f shells, which wasn't calculated. In our tests of an earlier version of this method in GaN, emission peaks were 0.15 to 0.9 eV too low, or 4 to 26% of its gap.", "Where W has a partly filled d or f shell, its levels are less sure, since r²SCAN misplaces such a shell. The spin isn't settled, since in the first supercell, with three unpaired electrons the charge of +1 lies only about 0.12 eV higher than with one; and with two unpaired electrons the charge of 0 lies only about 0.14 eV higher than with none.", "At a charge of −1 and −2, where it isn't stable, the last carriers may be the band's own, which only so small a cell holds near the defect. The charges +2 and +1 are stable by 0.11 eV at most, which is within this method's error, so they may not all be stable.", "The chemical potentials rest on energies at 0 K in r²SCAN+rVV10, by our DFT code, of the elements, the host and any competing phases, each relaxed within its symmetry and searched for lower magnetic states in small cells. Those phases were picked from lists of known and predicted crystals by earlier calculations and learned potentials' estimates, so one may have been missed. Unmeasured cells that seem to be only the host with a little of the guest weren't counted."], "on HSE06": ["Our DFT code then relaxed the perfect cell and 17 of the defect's structures in HSE06, on the same lattice but without dispersion forces. The perfect cell's atoms moved by up to 0.04 Å, which gained 0.05 eV, and the defect's structures were given the same moves beforehand. The valence-band top and the gap of 0.72 eV are HSE06's by our DFT code for the crystal's own cell, whose atoms were relaxed likewise, but on a k-mesh and with its symmetry kept. That widened the gap by 0.02 eV.", "At each structure's end our DFT code searched for a lower electronic state, with the net spin free. The atoms were held in that search, so it can miss a state that is lower only once they have moved. For the states that count it found none more than 0.03 eV lower.", "With r²SCAN+rVV10, VASP also relaxed the states that are stable or nearly so in a larger supercell, of 120 atoms whose images lie 16.9 Å apart, and corrected them likewise. That changed their energies by +0.01 eV at +4, 0.00 eV at +3, +0.03 eV at +2, +0.01 eV at +1, −0.03 eV at 0 and −0.05 eV at −1. In that cell they and the perfect crystal were last relaxed with four k-points in place of one, which by itself changed their energies by up to 0.12 eV, except that a state with a trapped or a widely spread carrier kept one, and takes that change from a state without it. HSE06 wasn't run in that cell, and its energies at those charges are given the same changes. Any other charge takes the change of the nearest one that was repeated.", "As the Fermi level rises through the gap, the defect's charge goes from +3 to +2, then +1, then 0. (+3/+2) lies 0.46 eV above the valence-band top and 0.26 eV below the conduction-band bottom. (+2/+1) lies 0.64 eV above the valence-band top and 0.08 eV below the conduction-band bottom. (+1/0) lies 0.71 eV above the valence-band top and 0.01 eV below the conduction-band bottom. No negative state was found to be stable in the gap (though the crossing (0/−1) lies only 0.25 eV inside the conduction band).", "Counting from the valence-band top, the study from r²SCAN+rVV10's energies, in HSE06's gap of 0.70 eV on r²SCAN's structure, has (+3/+2) at 0.34 eV; (+2/+1) at 0.55 eV; (+1/0) at 0.62 eV.", "At a charge of +3, with three unpaired electrons and 73% of the atoms' spin on one W, it has 6 Te at 2.81 Å and 2 Sb at 3.36 to 3.42 Å. At a charge of +2, with two unpaired electrons and 76% of the atoms' spin on one W, it has 1 Sb at 2.72 Å and 6 Te at 2.82 to 2.87 Å. At a charge of +1, with one unpaired electron and 75% of the atoms' spin on one W, it has 1 Sb at 2.67 Å and 6 Te at 2.81 to 2.86 Å. At a charge of 0, it has 1 Sb at 2.63 Å and 6 Te at 2.82 to 2.84 Å.", "At a charge of −4 it can rearrange, but the best such structure that was found misses being stable by 0.28 eV where it comes nearest: it has 4 Te at 2.62 to 2.72 Å, 1 Sb at 2.82 Å and 2 Bi at 2.93 Å, and one Bi atom has moved 1.1 Å towards it.", "The defect's own relaxation in HSE06 gained 0.08 eV at +6, 0.10 eV at +5, 0.02 eV at +4, 0.01 eV at +3, 0.03 eV at +2, 0.03 eV at +1, 0.04 eV at 0, 0.04 eV at −1, 0.05 eV at −2 and 0.08 eV at −4.", "At a charge of +2 the defect can capture a hole from the valence-band top, which frees 0.46 eV. The atoms then move, by 8.7 amu^½ Å in mass-weighted distance, and give 0.53 eV to phonons, which is more than that, so it gives off no light. Of that relaxation, 0.12 eV is the correction for the cell's size, mostly for the ions' polarisation beyond it. The motion and its forces are only those within the cell. By the forces that set off that motion, the phonons' mean energy is 10 meV, and so the Huang–Rhys factor is 50. The two states' parabolas cross 0.00 eV up, which is the classical barrier to capture without light. Any error in HSE06's gap passes into these energies. Stiff modes rule the phonons' mean energy, so the Huang–Rhys factor is a lower bound. This isn't the light of a transition within W's own d or f shells, which wasn't calculated. This hybrid's light, as it's calculated here, wasn't checked against measurement.", "Where W has a partly filled d or f shell, its levels are less sure, since its starting structures and spins come from semilocal functionals, and a hybrid too can misplace such a shell.", "These further numbers aren't settled. A state at a charge of −3 isn't counted, since a carrier is held only weakly or loosely, and a distortion that wasn't calculated might trap it. If it is counted, then by HSE06's own states, at +6, +5, +4, +3, +2, +1, 0, −1, −2, −3 and −4, the uncounted state at a charge of −3 misses being stable by 0.36 eV.", "The charges +2 and +1 are stable by 0.09 eV at most, which is within this method's error, so they may not all be stable."], "on DD-RSH-CAM": ["Our DFT code then relaxed the perfect cell and 17 of the defect's structures in DD-RSH-CAM, on the same lattice but without dispersion forces. The perfect cell's atoms moved by up to 0.02 Å, which gained 0.01 eV, and the defect's structures were given the same moves beforehand. The valence-band top and the gap of 0.56 eV are DD-RSH-CAM's by our DFT code for the crystal's own cell, whose atoms were relaxed likewise, but on a k-mesh and with its symmetry kept. That hardly changed the gap. DD-RSH-CAM's share of exact exchange falls from 100% at short range to 4% at long range, which is the inverse of the crystal's electronic permittivity, and is half way between at 0.4 Å.", "At each structure's end our DFT code searched for a lower electronic state, with the net spin free. The atoms were held in that search, so it can miss a state that is lower only once they have moved. For the states that count it found none more than 0.03 eV lower.", "With r²SCAN+rVV10, VASP also relaxed the states that are stable or nearly so in a larger supercell, of 120 atoms whose images lie 16.9 Å apart, and corrected them likewise. That changed their energies by +0.01 eV at +4, 0.00 eV at +3, +0.03 eV at +2, +0.01 eV at +1, −0.03 eV at 0 and −0.05 eV at −1. In that cell they and the perfect crystal were last relaxed with four k-points in place of one, which by itself changed their energies by up to 0.12 eV, except that a state with a trapped or a widely spread carrier kept one, and takes that change from a state without it. DD-RSH-CAM wasn't run in that cell, and its energies at those charges are given the same changes. Any other charge takes the change of the nearest one that was repeated.", "As the Fermi level rises through the gap, the defect's charge goes from +3 to +2, then +1, then 0. (+3/+2) lies 0.35 eV above the valence-band top and 0.22 eV below the conduction-band bottom. (+2/+1) lies 0.49 eV above the valence-band top and 0.07 eV below the conduction-band bottom. (+1/0) lies 0.55 eV above the valence-band top and 0.01 eV below the conduction-band bottom. No negative state was found to be stable in the gap (though the crossing (0/−1) lies only 0.22 eV inside the conduction band).", "Counting from the valence-band top, the study from r²SCAN+rVV10's energies, in HSE06's gap of 0.7 eV, has (+3/+2) at 0.34 eV; (+2/+1) at 0.55 eV; (+1/0) at 0.62 eV. That puts (+3/+2) 0.36 eV, (+2/+1) 0.15 eV and (+1/0) 0.08 eV below HSE06's conduction-band bottom.", "At a charge of +3, with three unpaired electrons and 74% of the atoms' spin on one W, it has 6 Te at 2.82 Å and 2 Sb at 3.35 to 3.42 Å. At a charge of +2, with two unpaired electrons and 78% of the atoms' spin on one W, it has 1 Sb at 2.74 Å and 6 Te at 2.82 to 2.88 Å. At a charge of +1, with one unpaired electron and 75% of the atoms' spin on one W, it has 1 Sb at 2.70 Å and 6 Te at 2.80 to 2.86 Å. At a charge of 0, it has 1 Sb at 2.67 Å and 6 Te at 2.81 to 2.83 Å.", "At a charge of −2 it can rearrange, but the best such structure that was found misses being stable by 0.47 eV where it comes nearest: it has 4 Te at 2.55 to 2.95 Å, 1 Sb at 2.69 Å and 2 Bi at 2.82 Å.", "The defect's own relaxation in DD-RSH-CAM gained 0.03 eV at +6, 0.05 eV at +5, 0.01 eV at +4, 0.01 eV at +3, 0.02 eV at +2, 0.02 eV at +1, 0.02 eV at 0, 0.02 eV at −1, 0.02 eV at −2 and 0.02 eV at −4.", "At a charge of +2 the defect can capture a hole from the valence-band top, which frees 0.35 eV. The atoms then move, by 8.5 amu^½ Å in mass-weighted distance, and give 0.49 eV to phonons, which is more than that, so it gives off no light. Of that relaxation, 0.12 eV is the correction for the cell's size, mostly for the ions' polarisation beyond it. The motion and its forces are only those within the cell. By the forces that set off that motion, the phonons' mean energy is 10 meV, and so the Huang–Rhys factor is 48. The two states' parabolas cross 0.01 eV up, which is the classical barrier to capture without light. Any error in DD-RSH-CAM's gap passes into these energies. Stiff modes rule the phonons' mean energy, so the Huang–Rhys factor is a lower bound. This isn't the light of a transition within W's own d or f shells, which wasn't calculated. This hybrid's light, as it's calculated here, wasn't checked against measurement.", "Where W has a partly filled d or f shell, its levels are less sure, since its starting structures and spins come from semilocal functionals, and a hybrid too can misplace such a shell.", "These further numbers aren't settled. A state at a charge of −3 isn't counted, since a carrier is held only weakly or loosely, and a distortion that wasn't calculated might trap it. If it is counted, then by DD-RSH-CAM's own states, at +6, +5, +4, +3, +2, +1, 0, −1, −2, −3 and −4, the uncounted state at a charge of −3 misses being stable by 0.51 eV.", "The charges +2 and +1 are stable by 0.07 eV at most, which is within this method's error, so they may not all be stable."]}, "run_times": ["HSE06 single point, with a search for lower states, in our DFT code, 2 runs (60 to 61 atoms): 395 to 739 s each on 8 vCPUs (AMD EPYC, Intel Xeon).", "HSE06 relaxation, with a search for lower states, in our DFT code, 18 runs (60 to 61 atoms): 371 to 2,791 s each on 8 vCPUs (AMD EPYC, Intel Xeon).", "HSE06 band edges of the host in our DFT code, 2 runs (20 atoms): 40 to 47 s each on 16 vCPUs (AMD EPYC).", "HSE06 relaxation of the host's own cell in our DFT code (20 atoms): 63 s on 8 vCPUs (AMD EPYC).", "DD-RSH-CAM single point, with a search for lower states, in our DFT code, 2 runs (60 to 61 atoms): 441 to 834 s each on 8 vCPUs (AMD EPYC, Intel Xeon).", "DD-RSH-CAM relaxation, with a search for lower states, in our DFT code, 18 runs (60 to 61 atoms): 902 to 3,838 s each on 8 vCPUs (AMD EPYC, Intel Xeon).", "DD-RSH-CAM band edges of the host in our DFT code, 2 runs (20 atoms): 50 to 56 s each on 16 vCPUs (AMD EPYC).", "DD-RSH-CAM relaxation of the host's own cell in our DFT code (20 atoms): 223 s on 8 vCPUs (Intel Xeon).", "HSE06 single point of a reference in our DFT code (1 atoms): 14 s on 8 vCPUs (AMD EPYC).", "r²SCAN+rVV10 single point, with a search for lower states, in our DFT code, 5 runs (60 to 61 atoms): 84 to 192 s each on 8 vCPUs (AMD EPYC, Intel Xeon).", "r²SCAN+rVV10 single point of a reference in our DFT code (1 atoms): 5 s on 8 vCPUs (Intel Xeon).", "G₀W₀ of the host in our DFT code (20 atoms): 35 s on 16 vCPUs (AMD EPYC).", "G₀W₀ of a doped supercell in our DFT code (61 atoms): 140 s on 16 vCPUs (AMD EPYC)."]}